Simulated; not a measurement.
{"formula": "Na6TiCl8", "space_group": "R-3m", "property": "relaxed structure and formation energy", "method": {"name": "r²SCAN+U (U = 1.4 eV on Ti)", "program": "dft", "known_error": "On oxides and halides with a U in our tests, it missed measured formation enthalpies by 0.03 eV per atom and volumes by 1% on average. Its competing phases and elements may have used any of our builds. Put on one zero, their energies agreed within 0.13 meV per atom in nine of ten, but about one magnetic run in fifty ended in another state."}, "notes": ["A learned potential took the relaxation's first steps, and DFT finished it. No distortion of lower symmetry was looked for, except any that an order of spins or orbitals brings, so the crystal may be unstable against one.", "The hull is built from a list of measured and predicted phases of these elements, in the same method. Most of those were relaxed by a learned potential and then loosely by DFT, which in a few left the potential's cell as it was.", "The energies of the metals with a U, and of O₂, F₂ and Cl₂, each have a shift that is fitted to measured formation enthalpies.", "A label such as Na1 counts that element's sites, in the structure's order.", "The formation energy is relative to bcc Na, Ti's fitted energy and Cl₂'s fitted energy.", "Our list of phases has no other structure of this formula, so none was compared.", "In our tests on five chlorides and bromides, the gap in r²SCAN with a U was up to 1.5 eV too narrow.", "r²SCAN+U can choose the wrong magnetic order, or give one to a crystal that really has none.", "With a U, an order of the d orbitals can distort a crystal far more than it really does."], "caution": "Some of these results are doubtful; see the notes after them.", "structure": {"cell": {"a": 7.917, "c": 19.305}, "sites": [["Na", "9d", 0.5, 0, 0.5], ["Na", "9e", 0.5, 0, 0], ["Ti", "3a", 0, 0, 0], ["Cl", "6c", 0, 0, 0.2499], ["Cl", "18h", 0.1544, 0.8456, 0.077]], "relaxed_in": "r²SCAN+U (U = 1.4 eV on Ti)", "before_relaxation": {"source": "a calculated one, made by putting other elements into a structure from the Materials Project or the Crystallography Open Database and relaxing it with the learned potential PET-OMat", "space_group": "Fm-3m", "cell": {"a": 11.33}, "sites": [["Na", "24d", 0, 0.25, 0.25], ["Ti", "4a", 0, 0, 0], ["Cl", "8c", 0.25, 0.25, 0.25], ["Cl", "24e", 0.2273, 0, 0]]}}, "values": {"formation_energy_eV_per_atom": -2.045, "energy_above_hull_meV_per_atom": 0, "band_gap_eV": 2.28, "gap_is_direct": false, "least_direct_gap_eV": 2.38, "density_g_per_cm3": 2.23, "volume_Å3_per_atom": 23.29, "magnetic_order": "ferromagnetic", "kind_of_order_is_decided_in_this_method": false, "net_moment_μB_per_formula_unit": 2.0, "dimensions_of_bonding": 3, "is_polar": false, "nearest_neighbours_Å": {"Ti–Cl": 2.59, "Na–Cl": 2.79}, "neighbours": {"Na1": "6 Cl (2 at 2.79 and 4 at 2.80 Å) [NaCl₆ octahedron, angles 82 to 98°]", "Na2": "6 Cl at 2.80 Å [NaCl₆ octahedron, angles 81 to 99°]", "Ti": "6 Cl at 2.59 Å [TiCl₆ octahedron]", "Cl1": "6 Na (3 at 2.79 and 3 at 2.80 Å)", "Cl2": "1 Ti at 2.59 Å and 4 Na at 2.80 Å"}, "shortest_distances_of_other_pairs_Å": {"Na–Na": 3.95, "Na–Ti": 3.95}, "lowest_mixture_of_other_formulas": [{"formula": "NaCl", "space_group": "Fm-3m", "share_of_atoms": 0.8, "formation_energy_eV_per_atom": -2.086, "structure_is_from": "the Materials Project"}, {"formula": "TiCl2", "space_group": "P-3m1", "share_of_atoms": 0.2, "formation_energy_eV_per_atom": -1.872, "structure_is_from": "the Materials Project"}], "energy_above_that_mixture_meV_per_atom": -2}, "notes_on_the_results": {"notes": ["Another state ties with parallel spins, which are shown by convention.", "The crystal's structure is within 0.1 Å of space group Fm-3m.", "The crystal's relaxation began in space group Fm-3m with 15 atoms in the primitive cell, and didn't keep that symmetry.", "Through its 6 Cl, each Na shares edges with 8 Na and 2 Ti, and corners with 6 Na (Na–Cl–Na 172 to 180°). Through its 6 Cl, Ti shares edges with 12 Na.", "The magnetic order is undecided, since the lowest states are too close to rank with confidence. The spins lie 7.9 Å or more apart and hardly couple, so they would be paramagnetic at all but the lowest temperatures.", "The gap depends on the order: in r²SCAN+U and on the same k-points, another state, with opposed spins and no net moment, has a gap that is 0.07 eV wider.", "Occupations of the d shells' natural orbitals, out of 1 for each spin, with U = 1.4 eV on Ti: Ti, majority 0.99 × 2, 0.13 × 2, 0.04 and minority 0.12 × 2, 0.04, 0.03 × 2.", "The electrons with a U may settle in several states, and this is the lowest that a search found in this cell. The orbitals with a U have less symmetry than the starting structure, and the atoms were free to follow.", "The band gap is indirect, from the zone-boundary point k = (0, 0.5, 1) to Γ. Both edges of the gap belong to the majority spin. The least direct gap within one spin lies at the zone-boundary point k = (0, 0.5, 1). Here k is in the reciprocal axes of the conventional cell."]}, "run_times": {"relaxation_and_ground_state": ["The learned potential PET-MAD, first guess at the structure, which DFT may not use (15 atoms): 8 s on 4 vCPUs (AMD EPYC).", "r²SCAN+U single point, 2 runs (15 atoms): 5 s (16 k-points, light settings) and 24 s (3×3×3 k-mesh, spin-polarised) on 4 vCPUs (Intel Xeon).", "r²SCAN+U search for the lowest filling of the orbitals, 3 runs (15 atoms, 2×2×2 k-mesh, spin-polarised, light settings): 15 to 44 s each on 4 vCPUs (Intel Xeon), summing to 94 s.", "r²SCAN+U single point, 11 runs (spin-polarised): from 7 s (15 atoms, 16 k-points, light settings) to 25 s (30 atoms, 16 k-points, light settings) on 4 vCPUs (Intel Xeon), summing to 2.6 min.", "r²SCAN+U single point (30 atoms, 16 k-points, spin-polarised, light settings): 11 s on 16 vCPUs (Intel Xeon).", "r²SCAN+U relaxation (15 atoms, 3×3×3 k-mesh, spin-polarised, 5 steps): 16 s on 4 vCPUs (Intel Xeon).", "r²SCAN+U relaxation, 5 runs (spin-polarised): from 5 s (15 atoms, 3×3×3 k-mesh, 5 steps) to 41 s (30 atoms, 64 k-points, 2 steps) on 16 vCPUs, summing to 76 s.", "r²SCAN+U single point with band energies, 3 runs (15 atoms, 128 k-points, spin-polarised): from 6 s (bands at 11 k-points) to 10 s (bands at 31 k-points) on 16 vCPUs, summing to 23 s.", "Together these used 49 vCPU-minutes."]}}